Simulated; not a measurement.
{"formula": "Yb2Cu3(TeO3)4Cl4", "space_group": "P-1", "property": "magnetic ground state among collinear orders", "method": {"name": "r²SCAN+rVV10", "program": "dft", "known_error": "On compounds of Ce, Yb and the actinides in our tests, it told rightly whether a magnet has a net moment or is an antiferromagnet in 29 of 41, and gave moments to 30 of 43 that have no magnetic order."}, "notes": ["The moments are spins alone, and a site's is that within a sphere whose radius is about 0.4 of its atom's shortest bond.", "A label such as Cu1 counts that element's sites, in the structure's order.", "The values with spin–orbit coupling rest on a further run, with no atom moved and the spins started along c. All the others leave it out.", "r²SCAN binds trivalent Yb too weakly, by about 0.6 eV for each Yb atom beyond its usual error, and divalent YbCl₂ by 0.4, in our tests against measurement. It also puts Yb's filled 4f levels too high, which narrows the gap of a compound of divalent Yb or closes it.", "Beside the open 4f shell of trivalent Ce, Eu or Yb, the gap in r²SCAN+rVV10 usually opens at the 4f levels, and was 4 to 8 times too narrow in our tests on five oxides."], "caution": "Some of these results are doubtful; see the notes after them.", "values": {"magnetic_order": "antiferromagnetic", "kind_of_order_is_decided_in_this_method": true, "net_moment_μB_per_formula_unit": 0.0, "site_moments_μB": {"Yb": [0.91, -0.91], "Cu1": [0.68, -0.68], "Cu2": [0.6, -0.6], "Cl1": [0.07, -0.07], "Cl2": [0.06, -0.06], "O1": [0.06, -0.06], "O6": [0.05, -0.05]}, "with_spin_orbit": {"sizes_of_spin_moments_μB": {"Yb": 0.84, "Cu": 0.63}}, "without_it_on_the_same_k_points": {"sizes_of_spin_moments_μB": {"Yb": 0.91, "Cu": 0.63}}, "list_of_orders": [{"order": "the ground state's order (spins opposed in all of the Cu1–Cu2 pairs at 3.61 Å, all at 4.07 Å, all of the Cu2–Cu2 pairs at 4.27 Å, all at 7.45 Å and none of the Cu1–Yb pairs at 3.44 Å)", "energy_meV_per_magnetic_atom": -15.0}, {"order": "spins opposed in all of the Cu1–Cu2 pairs at 3.61 Å, none at 4.07 Å, none of the Cu2–Cu2 pairs at 4.27 Å, none at 7.45 Å and all of the Cu1–Yb pairs at 3.44 Å", "energy_meV_per_magnetic_atom": -14.6}, {"order": "spins opposed in all of the Cu1–Cu2 pairs at 3.61 Å, none at 4.07 Å, none of the Cu2–Cu2 pairs at 4.27 Å, all at 7.45 Å and all of the Cu1–Yb pairs at 3.44 Å", "energy_meV_per_magnetic_atom": -14.6}, {"order": "Cu opposed to Yb (spins opposed in none of the Cu1–Cu2 pairs at 3.61 Å, none at 4.07 Å, none of the Cu2–Cu2 pairs at 4.27 Å, none at 7.45 Å and all of the Cu1–Yb pairs at 3.44 Å)", "energy_meV_per_magnetic_atom": -4.8}, {"order": "parallel spins", "energy_meV_per_magnetic_atom": 0}]}, "structure": {"cell": {"a": 5.436, "b": 8.087, "c": 9.126, "alpha": 82.49, "beta": 91.35, "gamma": 77.77}, "sites": [["Yb", "2i", 0.3064, 0.3294, 0.0082], ["Cu", "1a", 0, 0, 0], ["Cu", "2i", 0.3976, 0.0929, 0.7023], ["Te", "2i", 0.1773, 0.6773, 0.2477], ["Te", "2i", 0.1942, 0.7357, 0.7443], ["Cl", "2i", 0.2413, 0.9597, 0.4177], ["Cl", "2i", 0.271, 0.3535, 0.5625], ["O", "2i", 0.03, 0.1816, 0.1129], ["O", "2i", 0.0665, 0.5223, 0.1355], ["O", "2i", 0.1225, 0.1538, 0.8344], ["O", "2i", 0.3664, 0.7927, 0.115], ["O", "2i", 0.4085, 0.551, 0.8637], ["O", "2i", 0.4407, 0.8581, 0.7892]], "relaxed_in": "r²SCAN+rVV10", "starting_structure": "a calculated one from the Materials Project"}, "ground_state": {"method": "r²SCAN+rVV10", "program": "dft", "energy_above_hull_meV_per_atom": 0}, "notes_on_the_results": {"notes": ["By their coarse meshes of k-points, the list's energies can be several meV off.", "Cu spins are opposed in all of the Cu1–Cu2 pairs at 3.61 Å and in all at 4.08 Å. Yb spins are parallel out to 8.74 Å, and opposed in all of the Yb–Yb pairs at 9.13 Å and in all at 9.63 Å. The spins form alternating (001) layers, 2.7 to 3.7 Å apart.", "This is the lowest state found from 45 collinear starts. The list's distances and energies, per Yb or Cu atom, are from rougher runs with fewer k-points, on the structure relaxed from parallel spins. With the two compared states relaxed and with the full k-points, this state lies 16.1 meV per Yb or Cu atom below parallel spins. The list leaves out further states, from −13.4 up.", "The ground state's band edges weren't searched for again with spin–orbit coupling, so its gap with that may be too wide."]}}